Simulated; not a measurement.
{"property": "hyperfine couplings of a paramagnetic defect, as ESR and ENDOR would see them", "host": "hafnon, HfSiO₄", "formula": "HfSiO4", "defect": "F on a site of O next to a vacancy of O", "symbol": "F_O–v_O", "charge": -2, "spin_S": "1/2", "method": "Every coupling is calculated by DFT, and not measured, in the plane-wave PAW program VASP 6.6.1 (a patched build), with the tensors as in Szász, Hornos, Marsman and Gali (Phys. Rev. B 88, 075202). Each is under its method's name: the screened hybrid HSE06; DD-PBE0, an unscreened hybrid with a share of 1/ε∞ = 0.269 of exact exchange (with ε∞ from r²SCAN in our DFT code); the meta-GGA r²SCAN; or the GGA PBEsol. With less exact exchange a trapped carrier tends to spread further. The cell has 180 sites, on r²SCAN's lattice from our DFT code, with the Γ point alone, a cutoff of 400 eV and the PAW files F, Hf_sv, O and Si_GW. The starting structure and the spin came from an earlier search over sites, shapes and spins, in r²SCAN and HSE06 in our DFT code. HSE06 relaxed it at that spin, aiming at forces under 0.05 eV/Å. Each method was then made self-consistent at that one structure and spin, from HSE06's orbitals. The contact term includes VASP's perturbative term for the core's polarisation at F and O, which VASP finds with a GGA's potential in every method. It leaves out the frozen core's polarisation at Hf and Si. No quadrupole coupling is given for Hf, as the field gradient there depends too much on the PAW file or on spin–orbit coupling. The calculation is scalar-relativistic, with no spin–orbit coupling, and so has no g shift and no orbital term. It has no vibrations either. Nuclear spins, moments and abundances are from EasySpin's table, after Stone (IAEA INDC(NDS)-0658 and 0650).", "lab_check": "Couplings of a host's own d metal, or of a guest like it, with spin in its d shell are hardly checked, and may be as poor as those of other transition metals. For transition-metal guests' own nuclei, the method missed its check against 28 measured couplings: HSE06's median error in a coupling's size was 39%, with 8 within 30%. DD-PBE0's was 39%, r²SCAN's 51% and PBEsol's 48%. Even the 16 d³ and d⁵ ions of V to Fe, which have little orbital moment, were all too small in size in HSE06, by 30 to 57%. The 5 d⁷ and d⁸ ions of Co, Ni and Cu, whose orbital term is left out, were all too large, by 15 to 216%. For nuclei other than transition-metal guests' own, the method passed its check against 73 measured couplings of 45 centres: HSE06's median error in a coupling's size was 7%, with 65 within 30%. DD-PBE0's was 7%, r²SCAN's 10% and PBEsol's 19%. HSE06's median error in 16 measured quadrupole couplings' sizes was 8%, and 58 of 71 centres had the point group of their source's model. Signs weren't checked, and many of the measured values were read from abstracts or from others' tables. Another 8 measured centres have no finished calculation.", "known_error": "In tests in HSE06 on a few centres, the largest coupling of the atom with the most spin changed by up to 7% in a cell twice as large (5 centres, in SiC, AlN, Si₃N₄ and HfO₂), by up to 3% with a higher cutoff and finer grids (9 centres), and by under 1% when relaxed further (10). In the first two of those tests, weaker couplings changed by up to 11% and 6%. All of those were at the Γ point. For five more centres in smaller cells of InGaZnO₄, In₂O₃ and ZnO, three of them at a mean-value point, the higher cutoff and finer grids changed none by over 4%. In narrower gaps the spin reaches further, and the errors are larger: for Se⁺ in Si, in PBEsol, 512 sites on a mesh changed the nearest Si's coupling by about 20%, and a weaker one by over a factor of two. Each PAW file was tested on a few small radicals or free ions, against all-electron X2C in PySCF in the same functional, with the coupling's operator by our own code. Each isotope below has VASP's error in a for the worst test with s-like spin, and for the worst with pure p or d spin, whose a comes from polarisation alone, where there was such a test. Those errors are percentages of the all-electron HSE06 value, and a positive one lies on the side away from zero. With p or d spin, much of r²SCAN's and PBEsol's difference from HSE06 in a is this error in the core's treatment, so b and the atoms' spins compare the functionals more fairly. The field gradients weren't tested in that way. Quadrupole couplings of B, Zn, Ga, Ge and In may be somewhat off. Searching 61 defects again, with three times the random moves, found a lower state at 7 of their 183 stable charges (4%).", "definitions": "Couplings are for H = S·A·I, with the state's whole spin S, and include the sign of the isotope's magnetic moment. The isotropic part a is the contact term. The axial part b is half of the dipolar principal value of largest size, so an axial tensor has a + 2b along its axis and a − b across it. At g = 2, 28.0 MHz splits a line by 1 mT. Vzz is the electric field gradient's principal value of largest size, and η is |Vxx − Vyy|/|Vzz|. In the methods other than HSE06, b and Vzz are from the principal values whose axes lie nearest to HSE06's. An atom's spin is the net spin, in electrons, of all the space that is nearer to it than to any other atom, so a vacancy's is shared among its neighbours. The parts by angular momentum are those within its PAW sphere, which misses much of a diffuse orbital and can take in some of a neighbour's. Places are in Å from the defect's middle. They and the axes are in the Cartesian frame of the primitive cell below. A small v is a vacancy.", "notes": ["Spin lies in the d shell of Hf. Except in high-spin d⁵ and octahedral d³, the missing orbital term can change its couplings by up to a factor of three, or even their sign."], "structure_in_HSE06": {"in_words": "One F lies on a 3-fold site of O, with 2 Hf at 2.06 to 2.23 Å, 1 O at 2.38 Å and 1 Si at 2.51 Å. A 3-fold site of O is empty, 2.55 Å from the F. Of the host's other atoms, these have drawn together: Hf–Si from 3.61 to 2.51 Å.", "atoms_as_element_x_y_z_spin": ["F 0.00 1.27 -0.03 0.00", "Si 0.00 -0.95 1.14 0.23", "Hf 0.00 -3.08 -0.19 0.45", "Hf 0.00 3.29 -0.41 0.00", "Hf 0.00 -0.08 -1.80 0.02", "O -0.01 2.03 -2.28 0.00", "O 0.00 -2.13 -2.24 0.02", "O 1.20 -0.21 2.17 0.01", "O -1.20 -0.21 2.17 0.01", "O -1.21 3.25 1.50 0.00", "O 1.21 3.25 1.49 0.00", "O 2.08 -0.03 -1.47 0.02", "O -2.08 -0.03 -1.47 0.02", "O 2.08 3.24 -0.81 0.00"]}, "spin_on_all_atoms_by_element": {"HSE06": {"F": 0.0, "Hf": 0.49, "O": 0.27, "Si": 0.24}, "DD-PBE0": {"F": 0.0, "Hf": 0.49, "O": 0.28, "Si": 0.24}, "r²SCAN": {"F": 0.0, "Hf": 0.47, "O": 0.28, "Si": 0.25}, "PBEsol": {"F": 0.0, "Hf": 0.46, "O": 0.29, "Si": 0.24}}, "isotopes": {"¹⁹F": {"I": "1/2", "γ/2π_MHz/T": 40.078, "natural_abundance_percent": 100.0, "tests_on_radicals": {"with s-like spin": {"all_electron_a_in_HSE06_MHz": 999, "VASP's_error_percent": {"HSE06": -1, "r²SCAN": 7, "PBEsol": 0}}, "with pure p spin": {"all_electron_a_in_HSE06_MHz": 153, "VASP's_error_percent": {"HSE06": 32, "r²SCAN": 205, "PBEsol": 59}}, "VASP's_error_in_b_in_HSE06_percent": 1}}, "²⁹Si": {"I": "1/2", "γ/2π_MHz/T": -8.465, "natural_abundance_percent": 4.6832, "tests_on_radicals": {"with s-like spin": {"all_electron_a_in_HSE06_MHz": -416, "VASP's_error_percent": {"HSE06": 1, "r²SCAN": -5, "PBEsol": 2}}, "with pure p spin": {"all_electron_a_in_HSE06_MHz": -145, "VASP's_error_percent": {"HSE06": 3, "r²SCAN": -15, "PBEsol": 8}}, "VASP's_error_in_b_in_HSE06_percent": -1}}, "¹⁷⁷Hf": {"I": "7/2", "γ/2π_MHz/T": 1.728, "Q_barn": 3.37, "natural_abundance_percent": 18.6, "tests_on_radicals": {"with pure d spin": "none", "with s-like spin": {"all_electron_a_in_HSE06_MHz": 511, "VASP's_error_percent": {"HSE06": 10, "r²SCAN": 10, "PBEsol": 12}}, "VASP's_error_in_b_in_HSE06_percent": -7}}, "¹⁷O": {"I": "5/2", "γ/2π_MHz/T": -5.774, "Q_barn": -0.0256, "natural_abundance_percent": 0.038, "tests_on_radicals": {"with s-like spin": {"all_electron_a_in_HSE06_MHz": -275, "VASP's_error_percent": {"HSE06": 3, "r²SCAN": 15, "PBEsol": 6}}, "with pure p spin": {"all_electron_a_in_HSE06_MHz": -58.8, "VASP's_error_percent": {"HSE06": 5, "r²SCAN": 69, "PBEsol": 19}}, "VASP's_error_in_b_in_HSE06_percent": 2}}}, "about_the_shells": "No symmetry was imposed on the runs. The approximate point group has those of the crystal's operations that keep the nearby atoms within 0.07 Å (0.2 Å in a flexible network, if its bonds match), and the main spins and their couplings within 15%, in HSE06 or on a mesh if one was run. Spins and tensors are averaged over it, since the supercell and its k-point often have less symmetry than the defect. Where they split like nuclei by more than that, the group found is too low. A shell is the nuclei of one element that lie about as far from the defect's middle and whose principal values match within about 5% of the largest, by symmetry or by chance. Its values are their mean, and its place, neighbours and axis are those of one of them. Only the defect's own atoms, those with the most spin and the most strongly coupled are given, and none that lies nearly as close to the defect's image in the next cell. The values are for one frozen structure, whose spin can be gathered on fewer atoms than ESR finds. A real centre that hops or tunnels between like distortions shows their average, and one on another of the host's sites may differ.", "approximate_point_group": "Cs", "shells": [{"nucleus": "¹⁹F", "count": 1, "role": "the defect's own", "place_Å": "0.00 1.27 -0.03", "from_the_nearest_atom_with_the_most_spin_Å": 4.36, "neighbours": "2 Hf at 2.06 to 2.23 Å", "spin_on_each_atom": {"HSE06": -0.001, "DD-PBE0": -0.001, "r²SCAN": -0.001, "PBEsol": 0.002}, "spin_in_its_sphere_in_HSE06": {"p": -0.001}, "isotropic_a_MHz": {"HSE06": -33.7, "DD-PBE0": -34.1, "r²SCAN": -35.6, "PBEsol": -23.2}, "core's_part_of_a_in_HSE06_MHz": 1.05, "axial_b_MHz": {"HSE06": -3.25, "DD-PBE0": -3.28, "r²SCAN": -3.01, "PBEsol": -2.33}, "principal_values_in_HSE06_MHz": [-40.2, -32.7, -28.2], "axis_of_b_in_HSE06": "0.00 0.92 -0.40"}, {"nucleus": "²⁹Si", "count": 1, "place_Å": "0.00 -0.95 1.14", "from_the_nearest_atom_with_the_most_spin_Å": 2.51, "neighbours": "2 O at 1.75 Å and 1 Hf at 2.51 Å", "spin_on_each_atom": {"HSE06": 0.235, "DD-PBE0": 0.235, "r²SCAN": 0.244, "PBEsol": 0.233}, "spin_in_its_sphere_in_HSE06": {"s": -0.007, "p": 0.044, "d": 0.02}, "isotropic_a_MHz": {"HSE06": 78.2, "DD-PBE0": 78.6, "r²SCAN": 75.6, "PBEsol": 52.6}, "axial_b_MHz": {"HSE06": -17.5, "DD-PBE0": -17.4, "r²SCAN": -19.0, "PBEsol": -17.9}, "principal_values_in_HSE06_MHz": [102, 89.3, 43.1], "axis_of_b_in_HSE06": "1.00 0.00 0.00"}, {"nucleus": "¹⁷⁷Hf", "count": 1, "role": "the one with the most spin in HSE06", "place_Å": "0.00 -3.08 -0.19", "neighbours": "7 O at 2.20 to 2.72 Å and 1 Si at 2.51 Å", "spin_on_each_atom": {"HSE06": 0.446, "DD-PBE0": 0.449, "r²SCAN": 0.423, "PBEsol": 0.382}, "spin_in_its_sphere_in_HSE06": {"s": 0.002, "p": 0.006, "d": 0.353}, "isotropic_a_MHz": {"HSE06": -50.1, "DD-PBE0": -50.8, "r²SCAN": -50.8, "PBEsol": -29.2}, "axial_b_MHz": {"HSE06": -11.7, "DD-PBE0": -11.8, "r²SCAN": -9.66, "PBEsol": -10.9}, "principal_values_in_HSE06_MHz": [-73.4, -44.6, -32.2], "axis_of_b_in_HSE06": "0.00 -0.24 0.97"}, {"nucleus": "¹⁷O", "count": 2, "place_Å": "-1.20 -0.21 2.17", "from_the_nearest_atom_with_the_most_spin_Å": 3.91, "neighbours": "1 Si at 1.75 Å and 2 Hf at 2.08 to 2.20 Å", "spin_on_each_atom": {"HSE06": 0.014, "DD-PBE0": 0.014, "r²SCAN": 0.016, "PBEsol": 0.016}, "spin_in_its_sphere_in_HSE06": {"s": 0.002, "p": 0.005}, "isotropic_a_MHz": {"HSE06": -22.2, "DD-PBE0": -21.9, "r²SCAN": -25.6, "PBEsol": -25.7}, "core's_part_of_a_in_HSE06_MHz": 0.46, "axial_b_MHz": {"HSE06": -1.58, "DD-PBE0": -1.63, "r²SCAN": -1.73, "PBEsol": -1.41}, "principal_values_in_HSE06_MHz": [-25.3, -20.8, -20.3], "axis_of_b_in_HSE06": "-0.17 0.63 0.76", "quadrupole_coupling_eQVzz/h_MHz": {"HSE06": -3.05, "DD-PBE0": -3.05, "r²SCAN": -2.93, "PBEsol": -2.81}, "η_in_HSE06": 0.91}, {"nucleus": "¹⁷⁷Hf", "count": 1, "place_Å": "0.00 -0.08 -1.80", "from_the_nearest_atom_with_the_most_spin_Å": 3.4, "neighbours": "6 O at 2.09 to 2.33 Å and 1 F at 2.23 Å", "spin_on_each_atom": {"HSE06": 0.024, "DD-PBE0": 0.022, "r²SCAN": 0.025, "PBEsol": 0.042}, "spin_in_its_sphere_in_HSE06": {"d": 0.017}, "isotropic_a_MHz": {"HSE06": -15.5, "DD-PBE0": -15.4, "r²SCAN": -21.3, "PBEsol": -11.3}, "axial_b_MHz": {"HSE06": -0.58, "DD-PBE0": -0.56, "r²SCAN": -0.54, "PBEsol": -1.15}, "principal_values_in_HSE06_MHz": [-16.7, -15.5, -14.4]}, {"nucleus": "¹⁷O", "count": 2, "place_Å": "-2.08 -0.03 -1.47", "from_the_nearest_atom_with_the_most_spin_Å": 3.91, "neighbours": "1 Si at 1.62 Å and 2 Hf at 2.11 to 2.25 Å", "spin_on_each_atom": {"HSE06": 0.022, "DD-PBE0": 0.022, "r²SCAN": 0.023, "PBEsol": 0.025}, "spin_in_its_sphere_in_HSE06": {"s": 0.001, "p": 0.005}, "isotropic_a_MHz": {"HSE06": -10.5, "DD-PBE0": -10.4, "r²SCAN": -12.0, "PBEsol": -12.1}, "core's_part_of_a_in_HSE06_MHz": 0.81, "axial_b_MHz": {"HSE06": -1.45, "DD-PBE0": -1.45, "r²SCAN": -1.64, "PBEsol": -1.55}, "principal_values_in_HSE06_MHz": [-13.4, -9.1, -8.95], "axis_of_b_in_HSE06": "-0.46 0.66 -0.59", "quadrupole_coupling_eQVzz/h_MHz": {"HSE06": 2.6, "DD-PBE0": 2.59, "r²SCAN": 2.36, "PBEsol": 2.35}, "η_in_HSE06": 1.0}, {"nucleus": "²⁹Si", "count": 1, "place_Å": "0.00 -3.29 2.54", "from_the_nearest_atom_with_the_most_spin_Å": 2.74, "neighbours": "4 O at 1.64 to 1.70 Å", "spin_on_each_atom": {"HSE06": -0.01, "DD-PBE0": -0.01, "r²SCAN": -0.009, "PBEsol": -0.007}, "spin_in_its_sphere_in_HSE06": {"s": -0.001, "p": -0.003, "d": -0.002}, "isotropic_a_MHz": {"HSE06": 7.12, "DD-PBE0": 7.04, "r²SCAN": 6.84, "PBEsol": 7.07}, "axial_b_MHz": {"HSE06": 0.75, "DD-PBE0": 0.75, "r²SCAN": 0.66, "PBEsol": 0.57}, "principal_values_in_HSE06_MHz": [8.62, 6.66, 6.09], "axis_of_b_in_HSE06": "0.00 0.94 -0.34"}, {"nucleus": "¹⁷O", "count": 2, "place_Å": "1.31 -3.66 1.62", "from_the_nearest_atom_with_the_most_spin_Å": 2.32, "neighbours": "1 Si at 1.64 Å and 2 Hf at 2.05 to 2.32 Å", "spin_on_each_atom": {"HSE06": 0.024, "DD-PBE0": 0.024, "r²SCAN": 0.025, "PBEsol": 0.024}, "spin_in_its_sphere_in_HSE06": {"p": 0.009}, "isotropic_a_MHz": {"HSE06": -2.54, "DD-PBE0": -2.63, "r²SCAN": -4.34, "PBEsol": -1.95}, "core's_part_of_a_in_HSE06_MHz": 1.7, "axial_b_MHz": {"HSE06": -2.74, "DD-PBE0": -2.75, "r²SCAN": -2.98, "PBEsol": -2.74}, "principal_values_in_HSE06_MHz": [-8.03, 0.36, 0.05], "axis_of_b_in_HSE06": "0.11 0.99 -0.11", "quadrupole_coupling_eQVzz/h_MHz": {"HSE06": -3.42, "DD-PBE0": -3.44, "r²SCAN": -3.21, "PBEsol": -3.0}, "η_in_HSE06": 0.87}], "agreement_between_methods": {"about": "Each is against HSE06. The overlap is 1 − Σ|s − s′|/Σ(|s| + |s′|) over all atoms, and is 1 where their spins are the same. The counts and the mean are over the shells above that have a principal value of 5 MHz or more in HSE06, and the mean is of the changes' sizes, in the principal value whose axis lies nearest to that of HSE06's largest. DD-PBE0 has nearly HSE06's share of exact exchange in this host, so their agreement is little test.", "DD-PBE0": {"overlap_of_the_atoms'_spins": 1.0, "shells_with_the_same_sign_of_a": "8 of 8", "same_strongest_shell": true, "mean_change_in_the_largest_principal_value_percent": 1}, "r²SCAN": {"overlap_of_the_atoms'_spins": 0.97, "shells_with_the_same_sign_of_a": "8 of 8", "same_strongest_shell": true, "mean_change_in_the_largest_principal_value_percent": 13}, "PBEsol": {"overlap_of_the_atoms'_spins": 0.93, "shells_with_the_same_sign_of_a": "8 of 8", "same_strongest_shell": true, "mean_change_in_the_largest_principal_value_percent": 18}}, "host_crystal": {"space_group": "I4_1/amd", "primitive_cell_Å": ["3.2906 3.2906 2.9854", "-3.2906 -3.2906 2.9854", "3.2906 -3.2906 -2.9854"], "supercell_matrix": [[3, 1, 1], [-1, 0, 2], [-2, -3, -2]], "nearest_image_Å": 13.7}, "run_times": ["a rough start in PBEsol or PBEsol+U, an HSE06 relaxation, and the couplings in HSE06 and then in the three other methods, in VASP (179 atoms): 14,016 s on 16 vCPUs (Intel Xeon)."]}